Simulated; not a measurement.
{"defect": "a vacancy of O", "place": "0.0 Å into the amorphous SiO₂ from interface 1, relaxed Si₀.₇₅Ge₀.₂₅(001) under SiO₂", "stack": "SiO₂ on relaxed Si₀.₇₅Ge₀.₂₅(001)", "series": ["the vacancy at site 143 in a stack of SiO₂ on relaxed Si₀.₅Ge₀.₅(001), and in stacks of the same bonding, by the channel's share of Ge"], "model": "The clean cell has 212 atoms and is 11.0 × 11.0 Å in the plane. It repeats 18 Å of Si₀.₇₅Ge₀.₂₅ and 12 Å of amorphous SiO₂, with no vacuum. In the plane the Si₀.₇₅Ge₀.₂₅ has r²SCAN's lattice constant (a = 5.495 Å). The alloy is ordered, but its atoms that bond to the film's anions are all Si, and those that bear H are Ge. Its band edges are those of a 16-atom cell of another order, which in r²SCAN lay within 0.06 eV (about 10% of the gap) of the mean of six random 64-atom ones. The film is one small, fully bonded network of about 2.3 g/cm³, which stands in for the glass. The channel's atoms with one, two and three bonds to O number 5, 2 and 1 at interface 1, and 4, 3 and 2 at interface 2. The cell has the bonds of a model of SiO₂ on relaxed Si₀.₅Ge₀.₅(001). That is one of 48 networks that were annealed by switching bonds under a model of springs, with four H atoms on chosen sorts of site. The learned potential PET-MAD relaxed the lowest, and r²SCAN chose among eight for a low energy, a clean gap, a small field in the channel and a usual density. The cell was aged until 47 anneals and pushes with PET-MAD proposed nothing that r²SCAN put 0.01 eV lower. r²SCAN then relaxed its atoms and its period. A real interface has many local structures, and this is only one. The alloy's order has two planes of pure Si and two of half Ge in turn, which a trend with depth will follow.", "method": "Plane-wave PAW DFT in our DFT code, with waves that fade out about a cutoff of 510 eV and end at 561, the one k-point (¼, ¼, ¼) and 0.01 eV of Gaussian smearing. The meta-GGA r²SCAN and the screened hybrid HSE06 each relaxed all the atoms, at a fixed lattice. The learned potential PET-MAD, which knows no charge, relaxed 48 starts near this site and proposed 12 forms. Rough neutral single points, and then the relaxed states' orbitals, suggested which charges could be stable with the Fermi level between about -1.6 and 2.6 eV on HSE06's scale below. No charge past ±4 was tried, nor past ±2 in a cell that differs from the clean one only by an O atom or an added H. r²SCAN relaxed the likeliest forms, and some that were built by rule, with the charge +2, +1, 0, −1 or −2. In each charge that it held, it also relaxed any new form among the lowest two that another learned potential found from those forms and 32 or more distortions. That search had two rounds, whose starts and forms are counted together, repeats included. The second had more and other distortions, and handed up to twice as many forms to r²SCAN. HSE06 relaxed the lowest of them and further starts, with the charge 0. Each charge's lowest state was then solved again, in every functional, with a free spin and a search for lower electronic states. A charge counts only if it stays at the defect. Its periodic images are removed by this study's own solution of Komsa and Pasquarello's model, with a Gaussian charge and a fitted dipole between layers of calculated permittivity, lined up at the far atoms. As a check, HSE06 relaxed each state again in a cell of twice the area, without that search. A layer's band edges are calculated apart, in the same functional on a k-mesh, and lined up by the potential at its inner atoms. They are the bulk material's, and lack a thin layer's confinement, though a monolayer's are those of the lone sheet. A crystal's have r²SCAN's shift from spin–orbit coupling, which nothing else has, and a glass's lie in the tails of its bands. No energy has vibrations or temperature.", "known_errors": "Against 10 measured levels of dangling bonds at Si and SiC under SiO₂, HSE06 was 0.58 eV off on average (28% of the gap). That failed our check, as it did no better between like cases than predicting no change. On Si its +1/0 levels were on average 0.31 eV too low (28%), and its 0/−1 levels 0.13 eV too high (12%). On SiC those of a C adatom over a second-layer C, which may not be the measured centre, were 2.01 eV too high (62%). Against 46 measured levels of main-group defects in bulk crystals, placed in the middle of such stacks' channels, HSE06 gave a value for 43, and was 0.13 eV off on average (7% of the gap). That missed our marks, but beat predicting no change between like cases. Against 24 measured levels of transition metals placed likewise, HSE06 was 0.18 eV off on average (13% of the gap). That passed our check. Against 9 measured levels in insulators, which are less surely assigned, HSE06 gave a value for 7, and was 0.54 eV off on average (8% of the insulator's calculated gap), mostly too low. That missed our marks, but beat predicting no change between like cases. Against 36 measured valence offsets at insulators, HSE06 was 0.73 eV off on average (36% of their size), mostly too low. That missed our marks, but beat predicting no change between like cases. HSE06's isotropic hyperfine couplings were a median of 22% from 9 measured ones. That missed our marks, but beat predicting no change between like cases. A 4×4 k-mesh moved r²SCAN's formation energies of seven defects by up to 0.03 eV (about 1%) in a stack on Si that is 12 Å wide, and a Si vacancy's by 0.18 eV (about 5%) in one of 11 Å. The search for forms had one round unless the method says two, and it can miss a lower one, above all in a glass. After one round, a harder search put some charge over 0.1 eV lower in r²SCAN in 18 of 70 random defects, by 0.55 eV on average (19% of those formation energies) and up to 1.3. After two, a third round did so in 8 of 50 others, by 0.47 eV on average (23% of those formation energies) and up to 1.0. A state with fewer than two unpaired electrons had our DFT code's light search for lower electronic states, and its standard one lowered none of 180 such states. In 139 defects, VASP's r²SCAN levels on the same structures differed by 0.02 eV on average (0.8% of the first layer's HSE06 gap).", "notes": ["Other charges were tried only in r²SCAN, which gave none that HSE06 took up. This cell can't show a shallow level.", "The defect may have further levels in its own layer's wider gap, since a charge whose orbital lies in the bands of Si₀.₇₅Ge₀.₂₅ can't be kept on it here."], "conventions": "Edges, levels and orbitals count from each functional's own valence edge of Si₀.₇₅Ge₀.₂₅, where that layer comes nearest to the defect. A formation energy has the Fermi level there, and exchanges atoms with O₂ molecules. Atoms keep their numbers in the clean stack. The near atoms' places count from the defect's centre, with z across the layers. Each is at its periodic image nearest that, so a bond may cross the cell's edge. An IAO charge is an atom's charge in our DFT code's intrinsic atomic orbitals.", "the_site_in_the_clean_stack_in_HSE06": {"atoms": [{"atom": "O143", "bonds_angstrom": ["Si 1.611", "Si 1.621"], "bond_angles_degrees": [155.4], "iao_charge": -0.92}], "distances_between_its_neighbours_angstrom": [3.16]}, "band_edges_eV": {"HSE06": {"Si₀.₇₅Ge₀.₂₅": {"valence": 0.0, "conduction": 1.01}, "amorphous SiO₂": {"valence": -4.16, "conduction": 3.32}}, "HISS": {"Si₀.₇₅Ge₀.₂₅": {"valence": 0.0, "conduction": 1.27}, "amorphous SiO₂": {"valence": -4.7, "conduction": 3.84}}, "TASK": {"Si₀.₇₅Ge₀.₂₅": {"valence": 0.0, "conduction": 0.94}, "amorphous SiO₂": {"valence": -3.94, "conduction": 4.56}}, "r²SCAN": {"Si₀.₇₅Ge₀.₂₅": {"valence": 0.0, "conduction": 0.67}, "amorphous SiO₂": {"valence": -3.56, "conduction": 2.8}}, "G₀W₀ from HSE06, in the bulk crystal, on HSE06's scale, with no like correction to the defect's levels": {"known_error": "G₀W₀'s edges aren't shown to be better than the hybrids'. It has no vertex terms or vibrations, its gap of Si is 1.41 eV, or 26% over the 1.12 measured at room temperature, and a start from r²SCAN made seven crystals' gaps 6 to 15% narrower.", "Si₀.₇₅Ge₀.₂₅": {"valence": -0.55, "conduction": 0.72}}}, "lowest held charges as the Fermi level rises through the gap of Si₀.₇₅Ge₀.₂₅": {"HSE06": ["0"], "HISS": ["0"], "TASK": ["0"], "r²SCAN": ["0"]}, "charge_states": [{"charge": "0", "formation_energy_eV": {"HSE06": 4.5, "HISS": 4.85, "r²SCAN": 4.67}, "in_HSE06": {"net_spin_moment_mu_B": 0, "atoms": [{"atom": "Si105", "bonds_angstrom": {"O150": 1.639, "O209": 1.643, "Ge102": 2.413, "Si103": 2.416}, "bond_angles_degrees": [104.3, 104.9, 106.7, 106.8, 115.7, 117.6], "iao_charge": 1.05, "iao_charge_in_the_clean_stack": 1.49}, {"atom": "Si103", "bonds_angstrom": {"O201": 1.666, "Si96": 2.385, "Si105": 2.416, "Ge95": 2.475}, "bond_angles_degrees": [102.1, 105.5, 108.6, 111.6, 112.4, 116.4], "iao_charge": 0.53, "iao_charge_in_the_clean_stack": 1.09}], "distances_across_the_defect_angstrom": {"Si105–Si103": 2.42}, "new_bonds_angstrom": {"Si103–Si105": 2.42}, "largest_move_of_a_host_atom_angstrom": {"within 5 Å": 0.45, "beyond": 0.16}, "included_correction_for_periodic_images_eV": 0.0, "near_atoms_angstrom": {"Si105": [0.99, -0.44, 0.54], "Si103": [-0.41, 0.96, -0.83], "O150": [0.29, -1.19, 1.83], "O201": [-1.13, 2.12, 0.14], "O209": [2.15, 0.53, 1.19], "Ge95": [-1.94, -0.37, -2.25], "Ge102": [2.1, -1.9, -1.03], "Si119": [-1.01, -1.84, 2.54], "O186": [-0.5, 1.86, 2.69], "Si96": [0.84, 2.18, -2.46], "Si123": [-1.03, 2.89, 1.55], "O193": [-2.13, -0.7, 2.69], "O179": [-1.55, -3.01, 1.59], "Si98": [-3.34, -1.91, -1.04], "Si113": [3.73, 0.46, 1.49], "Si128": [-2.1, -3.52, 0.15], "Si94": [0.75, -3.15, -2.54]}}, "change of HSE06's formation energy in a cell of twice the area, eV": 0.01, "higher_forms_without_the_electronic_search": {"r²SCAN": [{"eV_higher": 1.03, "net_spin_moment_mu_B": 0, "new_bonds_angstrom": {"Si103–Si105": 2.42, "Si105–H106": 1.56}, "broken_bonds_angstrom": {"Ge102–Si105": 3.3}}]}}], "to_add_to_HSE06's_formation_energies_eV": {"with O from amorphous SiO₂ that is in equilibrium with the element Si": -4.29}, "charges_tried_and_not_held": {"r²SCAN": {"+2": "a hole lay in the stack's own filled states, wholly or in part", "+1": "a hole lay in the stack's own filled states, wholly or in part", "−2": "an electron lay in the stack's own empty states, wholly or in part"}}, "agreement_of_the_functionals": {"formation_energies_of_one_sign": "1 of 1"}, "run_times": ["r²SCAN relaxation in our DFT code, 12 runs (211 to 212 atoms): 55 to 756 s each on 16 vCPUs (AMD EPYC, Intel Xeon).", "search of the defect's forms with the learned potential PET-MAD, 2 runs (211 atoms): 204 to 254 s each on 16 vCPUs (Intel Xeon).", "r²SCAN single point with a search for lower states in our DFT code, 2 runs (211 to 212 atoms): 92 to 174 s each on 16 vCPUs (AMD EPYC, Intel Xeon).", "r²SCAN rough single points on the proposed forms in our DFT code, 2 runs (211 atoms): 51 to 215 s each on 16 vCPUs (AMD EPYC, Intel Xeon).", "relaxations with a learned potential, and not DFT, 2 runs (211 atoms): 7 to 13 s each on one shared H100.", "HSE06 relaxation in our DFT code, 2 runs (211 to 212 atoms): 258 to 468 s each on 16 vCPUs (AMD EPYC, Intel Xeon).", "HSE06 single point with a search for lower states in our DFT code (212 atoms): 30 s on one H200.", "HSE06 single point with a search for lower states in our DFT code (211 atoms): 484 s on 32 vCPUs (AMD EPYC).", "HISS single point with a search for lower states in our DFT code (211 atoms): 485 s on 32 vCPUs (AMD EPYC).", "HISS single point with a search for lower states in our DFT code (212 atoms): 56 s on one H200.", "TASK single point with a search for lower states in our DFT code, 2 runs (211 to 212 atoms): 88 to 110 s each on 16 vCPUs (AMD EPYC).", "HSE06 relaxation in our DFT code, 2 runs (423 to 424 atoms): 31 to 32 s each on one H100."]}